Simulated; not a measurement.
{"material": "amorphous Si₂Ta₂O₉ on GaN", "family": "amorphous insulators on GaN and silicon carbide", "design": {"channel": "GaN", "host": "Si", "guest": "Ta", "share": 0.5, "nitrogen": 0}, "what": "one periodic stack of amorphous Si₂Ta₂O₉ and GaN(0001), with two interfaces", "formula": "Ga120Ta18H18N120O90Si18", "method": "Quenched from the melt with the learned potential PET-MAD, and partly relaxed in r²SCAN with the channel's inner planes held. The barriers use this stack's line-up, HSE06 edges for the channel, and dielectric-dependent PBE0 edges for the vibrating glass. The channel is two mirrored halves, whose backs are capped with hydrogen and face each other across a gap.", "check_against_measurements": {"summary": "Barriers for holes were compared with 18 photoemission values from three groups, mostly of simple oxides on GaN. A change of insulator within one group's values was 0.63 eV off, against 1.03 eV for predicting no change, but among the metal oxides alone it was hardly better than predicting no change. Barriers for electrons failed the same check (1.6 eV off, no better than no change), and oxynitrides, the interface's own dipole and the other properties are unchecked.", "properties": {"barrier for holes": {"bar": "missed, with an error in a change of 0.63 eV, where 0.5 was allowed and predicting no change gives 1.03", "least_change_taken_as_resolved": "0.65 eV"}}, "failed": {"barrier for electrons": "an error in a change of 1.63 eV, against a bar of 0.50 and 1.60 for predicting no change"}}, "known_limit": "Against 12 measured cases on GaN and SiC, ten of this method's conduction edges were within about 0.8 eV, as often high as low. MgO's was about 3 eV too low, and that of an oxide of Al and Ti 1.5 eV too high. So a change in the barrier for electrons between insulators was no better than predicting none.", "caveats": ["By our own rule, a cell is partly crystallised if its cations' strongest Bragg peak is over half a perfect crystal's. Glassy ones have 0.15 to 0.4 of it, and some lie between.", "The hybrid's gaps of these glasses can miss those of real films by about 2 eV either way. Silica's is 9.9 eV against a measured 8.9 (Afanas'ev and Stesmans, 2000), and MgO's barriers on GaN are 2.3 eV for holes and 0.1 for electrons, against a measured 1.2 and 2.8 (Supardan and colleagues, 2019)."], "against_photoemission": "This very pair wasn't compared. In the check's SiO₂ on GaN, the barrier for holes is within 0.1 eV of the median of 2 series of measurements (whose values span 1.2 eV). In the check's Ta₂O₅ on GaN, the insulator's conduction edge over the channel's valence edge is 0.78 eV above one group's measured value, and the barrier for holes is 0.44 eV above one group's measured value. This design may miss by another amount.", "quench_ps": 13.8, "partly_crystallised": false, "strongest_bragg_peak_of_the_cations": 0.181, "barriers_ev": {"electrons": 1.516, "holes": 2.086}, "r2scan_gap_at_one_k_point_ev": 2.337, "largest_force_left_ev_angstrom": 0.092, "structure_from_learned_potential": {"lattice_angstrom": [[9.567, 5.524, 0.0], [-9.567, 5.524, 0.0], [0.0, 0.0, 49.274]], "sites_fractional": [["Ga", 0.0021, 0.5069, 0.5679], ["Ga", 0.1644, 0.836, 0.5663], ["Ga", 0.0004, 0.0006, 0.5704], ["Ga", 0.1725, 0.3405, 0.5675], ["Ga", 0.3362, 0.6694, 0.5683], ["Ga", 0.3313, 0.1647, 0.572], ["Ga", 0.5076, 0.5043, 0.5688], ["Ga", 0.6687, 0.8355, 0.5684], ["Ga", 0.4967, 0.9994, 0.5696], ["Ga", 0.6689, 0.3307, 0.5727], ["Ga", 0.835, 0.6689, 0.5684], ["Ga", 0.8369, 0.1715, 0.5689], ["N", 0.1703, 0.6709, 0.5552], ["N", 0.3345, 0.0044, 0.5555], ["N", 0.1686, 0.1704, 0.5573], ["N", 0.3389, 0.5028, 0.5559], ["N", 0.5015, 0.8363, 0.5564], ["N", 0.501, 0.3305, 0.5587], ["N", 0.6693, 0.6696, 0.5543], ["N", 0.8368, 0.0048, 0.5567], ["N", 0.6655, 0.1648, 0.5569], ["N", 0.8304, 0.4979, 0.5566], ["N", 0.9972, 0.8366, 0.5551], ["N", 0.0067, 0.3411, 0.5561], ["Ga", 0.1673, 0.6672, 0.5161], ["Ga", 0.3342, 0.0015, 0.5166], ["Ga", 0.1674, 0.1665, 0.5172], ["Ga", 0.3347, 0.5005, 0.5164], ["Ga", 0.5005, 0.8342, 0.5168], ["Ga", 0.5003, 0.3321, 0.5181], ["Ga", 0.667, 0.667, 0.5161], ["Ga", 0.8341, 0.0005, 0.5171], ["Ga", 0.666, 0.1666, 0.5173], ["Ga", 0.8316, 0.4991, 0.5171], ["Ga", 0.9987, 0.8338, 0.5162], ["Ga", 0.0008, 0.3344, 0.5164], ["N", 0.0, 0.5, 0.5037], ["N", 0.1667, 0.8333, 0.5037], ["N", 0.0, 0.0, 0.5037], ["N", 0.1667, 0.3333, 0.5037], ["N", 0.3333, 0.6667, 0.5037], ["N", 0.3333, 0.1667, 0.5037], ["N", 0.5, 0.5, 0.5037], ["N", 0.6667, 0.8333, 0.5037], ["N", 0.5, 0.0, 0.5037], ["N", 0.6667, 0.3333, 0.5037], ["N", 0.8333, 0.6667, 0.5037], ["N", 0.8333, 0.1667, 0.5037], ["Ga", 0.0, 0.5, 0.464], ["Ga", 0.1667, 0.8333, 0.464], ["Ga", 0.0, 0.0, 0.464], ["Ga", 0.1667, 0.3333, 0.464], ["Ga", 0.3333, 0.6667, 0.464], ["Ga", 0.3333, 0.1667, 0.464], ["Ga", 0.5, 0.5, 0.464], ["Ga", 0.6667, 0.8333, 0.464], ["Ga", 0.5, 0.0, 0.464], ["Ga", 0.6667, 0.3333, 0.464], ["Ga", 0.8333, 0.6667, 0.464], ["Ga", 0.8333, 0.1667, 0.464], ["N", 0.1667, 0.6667, 0.451], ["N", 0.3333, 1.0, 0.451], ["N", 0.1667, 0.1667, 0.451], ["N", 0.3333, 0.5, 0.451], ["N", 0.5, 0.8333, 0.451], ["N", 0.5, 0.3333, 0.451], ["N", 0.6667, 0.6667, 0.451], ["N", 0.8333, 1.0, 0.451], ["N", 0.6667, 0.1667, 0.451], ["N", 0.8333, 0.5, 0.451], ["N", 0.0, 0.8333, 0.451], ["N", 1.0, 0.3333, 0.451], ["Ga", 0.1667, 0.6667, 0.4113], ["Ga", 0.3333, 1.0, 0.4113], ["Ga", 0.1667, 0.1667, 0.4113], ["Ga", 0.3333, 0.5, 0.4113], ["Ga", 0.5, 0.8333, 0.4113], ["Ga", 0.5, 0.3333, 0.4113], ["Ga", 0.6667, 0.6667, 0.4113], ["Ga", 0.8333, 1.0, 0.4113], ["Ga", 0.6667, 0.1667, 0.4113], ["Ga", 0.8333, 0.5, 0.4113], ["Ga", 0.0, 0.8333, 0.4113], ["Ga", 1.0, 0.3333, 0.4113], ["N", 0.0, 0.5, 0.3983], ["N", 0.1667, 0.8333, 0.3983], ["N", 0.0, 0.0, 0.3983], ["N", 0.1667, 0.3333, 0.3983], ["N", 0.3333, 0.6667, 0.3983], ["N", 0.3333, 0.1667, 0.3983], ["N", 0.5, 0.5, 0.3983], ["N", 0.6667, 0.8333, 0.3983], ["N", 0.5, 0.0, 0.3983], ["N", 0.6667, 0.3333, 0.3983], ["N", 0.8333, 0.6667, 0.3983], ["N", 0.8333, 0.1667, 0.3983], ["Ga", 0.0, 0.5, 0.3586], ["Ga", 0.1667, 0.8333, 0.3586], ["Ga", 0.0, 0.0, 0.3586], ["Ga", 0.1667, 0.3333, 0.3586], ["Ga", 0.3333, 0.6667, 0.3586], ["Ga", 0.3333, 0.1667, 0.3586], ["Ga", 0.5, 0.5, 0.3586], ["Ga", 0.6667, 0.8333, 0.3586], ["Ga", 0.5, 0.0, 0.3586], ["Ga", 0.6667, 0.3333, 0.3586], ["Ga", 0.8333, 0.6667, 0.3586], ["Ga", 0.8333, 0.1667, 0.3586], ["N", 0.1667, 0.6667, 0.3456], ["N", 0.3333, 1.0, 0.3456], ["N", 0.1667, 0.1667, 0.3456], ["N", 0.3333, 0.5, 0.3456], ["N", 0.5, 0.8333, 0.3456], ["N", 0.5, 0.3333, 0.3456], ["N", 0.6667, 0.6667, 0.3456], ["N", 0.8333, 1.0, 0.3456], ["N", 0.6667, 0.1667, 0.3456], ["N", 0.8333, 0.5, 0.3456], ["N", 0.0, 0.8333, 0.3456], ["N", 1.0, 0.3333, 0.3456], ["H", 0.3333, 1.0, 0.3249], ["H", 0.1667, 0.1667, 0.3249], ["H", 0.3333, 0.5, 0.3249], ["H", 0.5, 0.8333, 0.3249], ["H", 0.6667, 0.6667, 0.3249], ["H", 0.6667, 0.1667, 0.3249], ["H", 0.8333, 0.5, 0.3249], ["H", 0.0, 0.8333, 0.3249], ["H", 1.0, 0.3333, 0.3249], ["Ga", 0.9978, 0.4984, 0.9999], ["Ga", 0.167, 0.8322, 0.9996], ["Ga", 0.9997, 0.0051, 0.999], ["Ga", 0.1671, 0.337, 0.0013], ["Ga", 0.3335, 0.6684, 0.0023], ["Ga", 0.326, 0.1638, 0.0025], ["Ga", 0.498, 0.5039, 0.003], ["Ga", 0.6679, 0.8308, 0.0011], ["Ga", 0.4957, 0.0047, 0.999], ["Ga", 0.6538, 0.3334, 0.9987], ["Ga", 0.8362, 0.6681, 0.9982], ["Ga", 0.8263, 0.1626, 0.9987], ["N", 0.1638, 0.6651, 0.0139], ["N", 0.3302, 0.9978, 0.0138], ["N", 0.1624, 0.1682, 0.0142], ["N", 0.3312, 0.5027, 0.0146], ["N", 0.5041, 0.841, 0.0127], ["N", 0.4923, 0.3323, 0.0142], ["N", 0.6718, 0.668, 0.0138], ["N", 0.8327, 0.0015, 0.0129], ["N", 0.6626, 0.1705, 0.0113], ["N", 0.8265, 0.4959, 0.0117], ["N", 0.0014, 0.8377, 0.0116], ["N", 0.994, 0.3291, 0.0119], ["Ga", 0.1661, 0.6666, 0.0529], ["Ga", 0.333, 0.999, 0.053], ["Ga", 0.1657, 0.1664, 0.0531], ["Ga", 0.3329, 0.5001, 0.0536], ["Ga", 0.5013, 0.8353, 0.0526], ["Ga", 0.4995, 0.333, 0.0533], ["Ga", 0.6686, 0.6674, 0.053], ["Ga", 0.834, 0.0008, 0.0524], ["Ga", 0.6662, 0.1674, 0.0519], ["Ga", 0.832, 0.4994, 0.0519], ["Ga", 0.0003, 0.8343, 0.0519], ["Ga", 0.9988, 0.3325, 0.0522], ["N", 0.0, 0.5, 0.0657], ["N", 0.1667, 0.8333, 0.0657], ["N", 0.0, 0.0, 0.0657], ["N", 0.1667, 0.3333, 0.0657], ["N", 0.3333, 0.6667, 0.0657], ["N", 0.3333, 0.1667, 0.0657], ["N", 0.5, 0.5, 0.0657], ["N", 0.6667, 0.8333, 0.0657], ["N", 0.5, 0.0, 0.0657], ["N", 0.6667, 0.3333, 0.0657], ["N", 0.8333, 0.6667, 0.0657], ["N", 0.8333, 0.1667, 0.0657], ["Ga", 0.0, 0.5, 0.1054], ["Ga", 0.1667, 0.8333, 0.1054], ["Ga", 0.0, 0.0, 0.1054], ["Ga", 0.1667, 0.3333, 0.1054], ["Ga", 0.3333, 0.6667, 0.1054], ["Ga", 0.3333, 0.1667, 0.1054], ["Ga", 0.5, 0.5, 0.1054], ["Ga", 0.6667, 0.8333, 0.1054], ["Ga", 0.5, 0.0, 0.1054], ["Ga", 0.6667, 0.3333, 0.1054], ["Ga", 0.8333, 0.6667, 0.1054], ["Ga", 0.8333, 0.1667, 0.1054], ["N", 0.1667, 0.6667, 0.1184], ["N", 0.3333, 1.0, 0.1184], ["N", 0.1667, 0.1667, 0.1184], ["N", 0.3333, 0.5, 0.1184], ["N", 0.5, 0.8333, 0.1184], ["N", 0.5, 0.3333, 0.1184], ["N", 0.6667, 0.6667, 0.1184], ["N", 0.8333, 1.0, 0.1184], ["N", 0.6667, 0.1667, 0.1184], ["N", 0.8333, 0.5, 0.1184], ["N", 0.0, 0.8333, 0.1184], ["N", 1.0, 0.3333, 0.1184], ["Ga", 0.1667, 0.6667, 0.1581], ["Ga", 0.3333, 1.0, 0.1581], ["Ga", 0.1667, 0.1667, 0.1581], ["Ga", 0.3333, 0.5, 0.1581], ["Ga", 0.5, 0.8333, 0.1581], ["Ga", 0.5, 0.3333, 0.1581], ["Ga", 0.6667, 0.6667, 0.1581], ["Ga", 0.8333, 1.0, 0.1581], ["Ga", 0.6667, 0.1667, 0.1581], ["Ga", 0.8333, 0.5, 0.1581], ["Ga", 0.0, 0.8333, 0.1581], ["Ga", 1.0, 0.3333, 0.1581], ["N", 0.0, 0.5, 0.1711], ["N", 0.1667, 0.8333, 0.1711], ["N", 0.0, 0.0, 0.1711], ["N", 0.1667, 0.3333, 0.1711], ["N", 0.3333, 0.6667, 0.1711], ["N", 0.3333, 0.1667, 0.1711], ["N", 0.5, 0.5, 0.1711], ["N", 0.6667, 0.8333, 0.1711], ["N", 0.5, 0.0, 0.1711], ["N", 0.6667, 0.3333, 0.1711], ["N", 0.8333, 0.6667, 0.1711], ["N", 0.8333, 0.1667, 0.1711], ["Ga", 0.0, 0.5, 0.2108], ["Ga", 0.1667, 0.8333, 0.2108], ["Ga", 0.0, 0.0, 0.2108], ["Ga", 0.1667, 0.3333, 0.2108], ["Ga", 0.3333, 0.6667, 0.2108], ["Ga", 0.3333, 0.1667, 0.2108], ["Ga", 0.5, 0.5, 0.2108], ["Ga", 0.6667, 0.8333, 0.2108], ["Ga", 0.5, 0.0, 0.2108], ["Ga", 0.6667, 0.3333, 0.2108], ["Ga", 0.8333, 0.6667, 0.2108], ["Ga", 0.8333, 0.1667, 0.2108], ["N", 0.1667, 0.6667, 0.2238], ["N", 0.3333, 1.0, 0.2238], ["N", 0.1667, 0.1667, 0.2238], ["N", 0.3333, 0.5, 0.2238], ["N", 0.5, 0.8333, 0.2238], ["N", 0.5, 0.3333, 0.2238], ["N", 0.6667, 0.6667, 0.2238], ["N", 0.8333, 1.0, 0.2238], ["N", 0.6667, 0.1667, 0.2238], ["N", 0.8333, 0.5, 0.2238], ["N", 0.0, 0.8333, 0.2238], ["N", 1.0, 0.3333, 0.2238], ["H", 0.3333, 1.0, 0.2445], ["H", 0.1667, 0.1667, 0.2445], ["H", 0.3333, 0.5, 0.2445], ["H", 0.5, 0.8333, 0.2445], ["H", 0.6667, 0.6667, 0.2445], ["H", 0.6667, 0.1667, 0.2445], ["H", 0.8333, 0.5, 0.2445], ["H", 0.0, 0.8333, 0.2445], ["H", 1.0, 0.3333, 0.2445], ["Si", 0.5347, 0.4295, 0.9467], ["Si", 0.2163, 0.0035, 0.8004], ["O", 0.3178, 0.9606, 0.8168], ["O", 0.3285, 0.0371, 0.6614], ["O", 0.7424, 0.5798, 0.8196], ["O", 0.2065, 0.3683, 0.6097], ["O", 0.7294, 0.1597, 0.7511], ["O", 0.7377, 0.4832, 0.7111], ["O", 0.3416, 0.9559, 0.9139], ["O", 0.5572, 0.0595, 0.7908], ["Ta", 0.7561, 0.1925, 0.8473], ["Ta", 0.4212, 0.139, 0.9362], ["O", 0.5582, 0.077, 0.8446], ["Ta", 0.1655, 0.1924, 0.9428], ["O", 0.1632, 0.4661, 0.7321], ["O", 0.3735, 0.7305, 0.721], ["Ta", 0.6561, 0.8521, 0.8149], ["O", 0.3662, 0.6971, 0.9661], ["O", 0.8917, 0.3853, 0.6473], ["O", 0.2283, 0.0846, 0.9166], ["O", 0.5776, 0.3109, 0.8011], ["Si", 0.5332, 0.766, 0.7163], ["O", 0.6864, 0.753, 0.8426], ["O", 0.9384, 0.7927, 0.8486], ["O", 0.1772, 0.7076, 0.7516], ["O", 0.6839, 0.3052, 0.6095], ["O", 0.3909, 0.5368, 0.6472], ["Ta", 0.766, 0.3354, 0.7246], ["O", 0.7406, 0.3301, 0.8667], ["O", 0.8882, 0.6692, 0.9623], ["O", 0.1972, 0.6722, 0.9212], ["Si", 0.5271, 0.6136, 0.6651], ["O", 0.147, 0.8654, 0.6017], ["O", 0.5394, 0.736, 0.6843], ["O", 0.983, 0.2128, 0.7542], ["O", 0.122, 0.021, 0.8234], ["O", 0.8239, 0.6845, 0.6051], ["Si", 0.1888, 0.9341, 0.9029], ["O", 0.0244, 0.7995, 0.7305], ["O", 0.4815, 0.8397, 0.8194], ["O", 0.1845, 0.9475, 0.8704], ["Ta", 0.2982, 0.9669, 0.6247], ["O", 0.1898, 0.7773, 0.6445], ["O", 0.4507, 0.9809, 0.6065], ["O", 0.0519, 0.8044, 0.9146], ["O", 0.8893, 0.1962, 0.873], ["Ta", 0.716, 0.4311, 0.8969], ["O", 0.5688, 0.2423, 0.9108], ["O", 0.0188, 0.0459, 0.6074], ["Si", 0.2748, 0.5262, 0.6263], ["O", 0.2996, 0.1422, 0.7818], ["O", 0.8679, 0.2208, 0.6042], ["O", 0.461, 0.0201, 0.9608], ["Ta", 0.8828, 0.2549, 0.6774], ["O", 0.9251, 0.4155, 0.7019], ["O", 0.5373, 0.8819, 0.9266], ["O", 0.578, 0.6638, 0.7916], ["O", 0.5782, 0.3183, 0.962], ["Ta", 0.0121, 0.645, 0.9402], ["Si", 0.4718, 0.9844, 0.8182], ["Si", 0.1033, 0.2962, 0.7311], ["O", 0.8853, 0.5018, 0.9137], ["O", 0.0158, 0.5118, 0.9632], ["Si", 0.1552, 0.8423, 0.7508], ["O", 0.5572, 0.5066, 0.6821], ["O", 0.7231, 0.1794, 0.7009], ["O", 0.0143, 0.0505, 0.9618], ["Si", 0.7799, 0.2565, 0.6256], ["O", 0.8421, 0.7832, 0.6962], ["O", 0.7325, 0.5721, 0.8727], ["Ta", 0.554, 0.4681, 0.8061], ["O", 0.7551, 0.9377, 0.781], ["O", 0.7569, 0.0214, 0.8321], ["O", 0.3222, 0.6473, 0.6049], ["O", 0.6403, 0.5079, 0.9222], ["O", 0.371, 0.1933, 0.7048], ["O", 0.3026, 0.1377, 0.6099], ["Ta", 0.687, 0.2539, 0.7821], ["Si", 0.6821, 0.6807, 0.6141], ["O", 0.1175, 0.8713, 0.781], ["Ta", 0.7592, 0.6026, 0.683], ["Si", 0.9523, 0.1134, 0.8897], ["Ta", 0.8099, 0.0381, 0.7488], ["O", 0.678, 0.6809, 0.6481], ["O", 0.0707, 0.2109, 0.9117], ["Si", 0.4792, 0.5904, 0.7645], ["O", 0.1851, 0.8063, 0.9625], ["O", 0.009, 0.5611, 0.6036], ["Si", 0.0627, 0.9514, 0.8527], ["O", 0.2827, 0.9933, 0.7402], ["O", 0.7065, 0.8312, 0.9641], ["O", 0.8934, 0.6093, 0.6598], ["O", 0.1071, 0.994, 0.6926], ["O", 0.4353, 0.4244, 0.8322], ["O", 0.2331, 0.2028, 0.66], ["O", 0.3457, 0.6119, 0.7681], ["Ta", 0.3613, 0.1944, 0.7442], ["O", 0.1914, 0.3388, 0.9643], ["O", 0.2869, 0.1259, 0.9658], ["O", 0.9897, 0.1976, 0.6514], ["Ta", 0.1209, 0.1918, 0.6306], ["Ta", 0.7184, 0.9604, 0.9397], ["O", 0.2281, 0.2604, 0.7365], ["Si", 0.2572, 0.6253, 0.7428], ["Ta", 0.3424, 0.8053, 0.941], ["O", 0.459, 0.435, 0.769], ["Ta", 0.0418, 0.5984, 0.6393], ["O", 0.8272, 0.9909, 0.908], ["O", 0.6571, 0.9184, 0.7248], ["O", 0.7279, 0.1455, 0.6506], ["O", 0.1541, 0.5145, 0.6465], ["O", 0.5587, 0.2573, 0.7466], ["O", 0.6737, 0.8162, 0.6048], ["Si", 0.2633, 0.1062, 0.6811], ["O", 0.8066, 0.2766, 0.8128], ["O", 0.5184, 0.5305, 0.9668], ["O", 0.01, 0.0442, 0.8684], ["O", 0.5531, 0.6554, 0.7356], ["Si", 0.9821, 0.8965, 0.713], ["O", 0.5444, 0.5358, 0.6049], ["O", 0.9262, 0.9751, 0.7321], ["O", 0.0141, 0.2373, 0.7027], ["Si", 0.7775, 0.6732, 0.8467], ["O", 0.7738, 0.1155, 0.9617], ["O", 0.8252, 0.4093, 0.7605], ["O", 0.3884, 0.3126, 0.9324]]}, "structure_after_r2scan": {"lattice_angstrom": [[9.567, 5.524, 0.0], [-9.567, 5.524, 0.0], [0.0, 0.0, 49.274]], "sites_fractional": [["Ga", 0.0016, 0.5063, 0.5687], ["Ga", 0.1646, 0.8347, 0.5664], ["Ga", 0.0001, 0.9984, 0.5701], ["Ga", 0.1714, 0.3365, 0.5686], ["Ga", 0.3342, 0.665, 0.5693], ["Ga", 0.3352, 0.1627, 0.5708], ["Ga", 0.5063, 0.5013, 0.5684], ["Ga", 0.6674, 0.832, 0.5687], ["Ga", 0.4948, 0.9937, 0.5702], ["Ga", 0.6693, 0.3291, 0.5709], ["Ga", 0.834, 0.6669, 0.5687], ["Ga", 0.8369, 0.1683, 0.5699], ["N", 0.1695, 0.6685, 0.5558], ["N", 0.3351, 0.0004, 0.5551], ["N", 0.1686, 0.1674, 0.5577], ["N", 0.3364, 0.4987, 0.5562], ["N", 0.4996, 0.8311, 0.5567], ["N", 0.5024, 0.3298, 0.5577], ["N", 0.669, 0.6676, 0.5543], ["N", 0.8358, 0.0026, 0.557], ["N", 0.6663, 0.1604, 0.5573], ["N", 0.8316, 0.4978, 0.5564], ["N", 0.9969, 0.8347, 0.5553], ["N", 0.0038, 0.3375, 0.5573], ["Ga", 0.1674, 0.6669, 0.5164], ["Ga", 0.3344, 0.0008, 0.5164], ["Ga", 0.1673, 0.1664, 0.5173], ["Ga", 0.3342, 0.5001, 0.5166], ["Ga", 0.5, 0.8334, 0.517], ["Ga", 0.5005, 0.3324, 0.5176], ["Ga", 0.6672, 0.667, 0.516], ["Ga", 0.8337, 0.0002, 0.5172], ["Ga", 0.6661, 0.1654, 0.5174], ["Ga", 0.8323, 0.4996, 0.5169], ["Ga", 0.9987, 0.8336, 0.5163], ["Ga", 0.0004, 0.334, 0.517], ["N", 0.0, 0.5, 0.5037], ["N", 0.1667, 0.8333, 0.5037], ["N", 0.0, 0.0, 0.5037], ["N", 0.1667, 0.3333, 0.5037], ["N", 0.3333, 0.6667, 0.5037], ["N", 0.3333, 0.1667, 0.5037], ["N", 0.5, 0.5, 0.5037], ["N", 0.6667, 0.8333, 0.5037], ["N", 0.5, 0.0, 0.5037], ["N", 0.6667, 0.3333, 0.5037], ["N", 0.8333, 0.6667, 0.5037], ["N", 0.8333, 0.1667, 0.5037], ["Ga", 0.0, 0.5, 0.464], ["Ga", 0.1667, 0.8333, 0.464], ["Ga", 0.0, 0.0, 0.464], ["Ga", 0.1667, 0.3333, 0.464], ["Ga", 0.3333, 0.6667, 0.464], ["Ga", 0.3333, 0.1667, 0.464], ["Ga", 0.5, 0.5, 0.464], ["Ga", 0.6667, 0.8333, 0.464], ["Ga", 0.5, 0.0, 0.464], ["Ga", 0.6667, 0.3333, 0.464], ["Ga", 0.8333, 0.6667, 0.464], ["Ga", 0.8333, 0.1667, 0.464], ["N", 0.1667, 0.6667, 0.451], ["N", 0.3333, 1.0, 0.451], ["N", 0.1667, 0.1667, 0.451], ["N", 0.3333, 0.5, 0.451], ["N", 0.5, 0.8333, 0.451], ["N", 0.5, 0.3333, 0.451], ["N", 0.6667, 0.6667, 0.451], ["N", 0.8333, 1.0, 0.451], ["N", 0.6667, 0.1667, 0.451], ["N", 0.8333, 0.5, 0.451], ["N", 0.0, 0.8333, 0.451], ["N", 1.0, 0.3333, 0.451], ["Ga", 0.1667, 0.6667, 0.4113], ["Ga", 0.3333, 1.0, 0.4113], ["Ga", 0.1667, 0.1667, 0.4113], ["Ga", 0.3333, 0.5, 0.4113], ["Ga", 0.5, 0.8333, 0.4113], ["Ga", 0.5, 0.3333, 0.4113], ["Ga", 0.6667, 0.6667, 0.4113], ["Ga", 0.8333, 1.0, 0.4113], ["Ga", 0.6667, 0.1667, 0.4113], ["Ga", 0.8333, 0.5, 0.4113], ["Ga", 0.0, 0.8333, 0.4113], ["Ga", 1.0, 0.3333, 0.4113], ["N", 0.0, 0.5, 0.3983], ["N", 0.1667, 0.8333, 0.3983], ["N", 0.0, 0.0, 0.3983], ["N", 0.1667, 0.3333, 0.3983], ["N", 0.3333, 0.6667, 0.3983], ["N", 0.3333, 0.1667, 0.3983], ["N", 0.5, 0.5, 0.3983], ["N", 0.6667, 0.8333, 0.3983], ["N", 0.5, 0.0, 0.3983], ["N", 0.6667, 0.3333, 0.3983], ["N", 0.8333, 0.6667, 0.3983], ["N", 0.8333, 0.1667, 0.3983], ["Ga", 0.0, 0.5, 0.3586], ["Ga", 0.1667, 0.8333, 0.3586], ["Ga", 0.0, 0.0, 0.3586], ["Ga", 0.1667, 0.3333, 0.3586], ["Ga", 0.3333, 0.6667, 0.3586], ["Ga", 0.3333, 0.1667, 0.3586], ["Ga", 0.5, 0.5, 0.3586], ["Ga", 0.6667, 0.8333, 0.3586], ["Ga", 0.5, 0.0, 0.3586], ["Ga", 0.6667, 0.3333, 0.3586], ["Ga", 0.8333, 0.6667, 0.3586], ["Ga", 0.8333, 0.1667, 0.3586], ["N", 0.1667, 0.6667, 0.3456], ["N", 0.3333, 1.0, 0.3456], ["N", 0.1667, 0.1667, 0.3456], ["N", 0.3333, 0.5, 0.3456], ["N", 0.5, 0.8333, 0.3456], ["N", 0.5, 0.3333, 0.3456], ["N", 0.6667, 0.6667, 0.3456], ["N", 0.8333, 1.0, 0.3456], ["N", 0.6667, 0.1667, 0.3456], ["N", 0.8333, 0.5, 0.3456], ["N", 0.0, 0.8333, 0.3456], ["N", 1.0, 0.3333, 0.3456], ["H", 0.3333, 1.0, 0.3249], ["H", 0.1667, 0.1667, 0.3249], ["H", 0.3333, 0.5, 0.3249], ["H", 0.5, 0.8333, 0.3249], ["H", 0.6667, 0.6667, 0.3249], ["H", 0.6667, 0.1667, 0.3249], ["H", 0.8333, 0.5, 0.3249], ["H", 0.0, 0.8333, 0.3249], ["H", 1.0, 0.3333, 0.3249], ["Ga", 0.9996, 0.4986, 0.9997], ["Ga", 0.1694, 0.8323, 0.9995], ["Ga", 0.0021, 0.0049, 0.9991], ["Ga", 0.1691, 0.3369, 0.0011], ["Ga", 0.3353, 0.6685, 0.0025], ["Ga", 0.3282, 0.1634, 0.0025], ["Ga", 0.5006, 0.5039, 0.0026], ["Ga", 0.6699, 0.8309, 0.0017], ["Ga", 0.4976, 0.0043, 0.9991], ["Ga", 0.6563, 0.3337, 0.9986], ["Ga", 0.8383, 0.6688, 0.9978], ["Ga", 0.828, 0.1622, 0.9985], ["N", 0.1656, 0.6652, 0.0138], ["N", 0.3322, 0.9976, 0.0138], ["N", 0.1648, 0.1684, 0.0142], ["N", 0.3338, 0.5025, 0.0144], ["N", 0.5059, 0.8413, 0.013], ["N", 0.4945, 0.3323, 0.0141], ["N", 0.6738, 0.6677, 0.0139], ["N", 0.8352, 0.0021, 0.0131], ["N", 0.6647, 0.1706, 0.0113], ["N", 0.8287, 0.4967, 0.0115], ["N", 0.0036, 0.8374, 0.0115], ["N", 0.996, 0.3292, 0.0118], ["Ga", 0.1661, 0.6666, 0.0529], ["Ga", 0.3331, 0.9989, 0.053], ["Ga", 0.1659, 0.1666, 0.0531], ["Ga", 0.3331, 0.5, 0.0535], ["Ga", 0.5014, 0.8354, 0.0527], ["Ga", 0.4997, 0.3331, 0.0532], ["Ga", 0.6688, 0.6672, 0.053], ["Ga", 0.8344, 0.001, 0.0525], ["Ga", 0.6664, 0.1674, 0.0519], ["Ga", 0.8322, 0.4996, 0.0518], ["Ga", 0.0005, 0.8341, 0.0518], ["Ga", 0.999, 0.3325, 0.0521], ["N", 0.0, 0.5, 0.0657], ["N", 0.1667, 0.8333, 0.0657], ["N", 0.0, 0.0, 0.0657], ["N", 0.1667, 0.3333, 0.0657], ["N", 0.3333, 0.6667, 0.0657], ["N", 0.3333, 0.1667, 0.0657], ["N", 0.5, 0.5, 0.0657], ["N", 0.6667, 0.8333, 0.0657], ["N", 0.5, 0.0, 0.0657], ["N", 0.6667, 0.3333, 0.0657], ["N", 0.8333, 0.6667, 0.0657], ["N", 0.8333, 0.1667, 0.0657], ["Ga", 0.0, 0.5, 0.1054], ["Ga", 0.1667, 0.8333, 0.1054], ["Ga", 0.0, 0.0, 0.1054], ["Ga", 0.1667, 0.3333, 0.1054], ["Ga", 0.3333, 0.6667, 0.1054], ["Ga", 0.3333, 0.1667, 0.1054], ["Ga", 0.5, 0.5, 0.1054], ["Ga", 0.6667, 0.8333, 0.1054], ["Ga", 0.5, 0.0, 0.1054], ["Ga", 0.6667, 0.3333, 0.1054], ["Ga", 0.8333, 0.6667, 0.1054], ["Ga", 0.8333, 0.1667, 0.1054], ["N", 0.1667, 0.6667, 0.1184], ["N", 0.3333, 1.0, 0.1184], ["N", 0.1667, 0.1667, 0.1184], ["N", 0.3333, 0.5, 0.1184], ["N", 0.5, 0.8333, 0.1184], ["N", 0.5, 0.3333, 0.1184], ["N", 0.6667, 0.6667, 0.1184], ["N", 0.8333, 1.0, 0.1184], ["N", 0.6667, 0.1667, 0.1184], ["N", 0.8333, 0.5, 0.1184], ["N", 0.0, 0.8333, 0.1184], ["N", 1.0, 0.3333, 0.1184], ["Ga", 0.1667, 0.6667, 0.1581], ["Ga", 0.3333, 1.0, 0.1581], ["Ga", 0.1667, 0.1667, 0.1581], ["Ga", 0.3333, 0.5, 0.1581], ["Ga", 0.5, 0.8333, 0.1581], ["Ga", 0.5, 0.3333, 0.1581], ["Ga", 0.6667, 0.6667, 0.1581], ["Ga", 0.8333, 1.0, 0.1581], ["Ga", 0.6667, 0.1667, 0.1581], ["Ga", 0.8333, 0.5, 0.1581], ["Ga", 0.0, 0.8333, 0.1581], ["Ga", 1.0, 0.3333, 0.1581], ["N", 0.0, 0.5, 0.1711], ["N", 0.1667, 0.8333, 0.1711], ["N", 0.0, 0.0, 0.1711], ["N", 0.1667, 0.3333, 0.1711], ["N", 0.3333, 0.6667, 0.1711], ["N", 0.3333, 0.1667, 0.1711], ["N", 0.5, 0.5, 0.1711], ["N", 0.6667, 0.8333, 0.1711], ["N", 0.5, 0.0, 0.1711], ["N", 0.6667, 0.3333, 0.1711], ["N", 0.8333, 0.6667, 0.1711], ["N", 0.8333, 0.1667, 0.1711], ["Ga", 0.0, 0.5, 0.2108], ["Ga", 0.1667, 0.8333, 0.2108], ["Ga", 0.0, 0.0, 0.2108], ["Ga", 0.1667, 0.3333, 0.2108], ["Ga", 0.3333, 0.6667, 0.2108], ["Ga", 0.3333, 0.1667, 0.2108], ["Ga", 0.5, 0.5, 0.2108], ["Ga", 0.6667, 0.8333, 0.2108], ["Ga", 0.5, 0.0, 0.2108], ["Ga", 0.6667, 0.3333, 0.2108], ["Ga", 0.8333, 0.6667, 0.2108], ["Ga", 0.8333, 0.1667, 0.2108], ["N", 0.1667, 0.6667, 0.2238], ["N", 0.3333, 1.0, 0.2238], ["N", 0.1667, 0.1667, 0.2238], ["N", 0.3333, 0.5, 0.2238], ["N", 0.5, 0.8333, 0.2238], ["N", 0.5, 0.3333, 0.2238], ["N", 0.6667, 0.6667, 0.2238], ["N", 0.8333, 1.0, 0.2238], ["N", 0.6667, 0.1667, 0.2238], ["N", 0.8333, 0.5, 0.2238], ["N", 0.0, 0.8333, 0.2238], ["N", 1.0, 0.3333, 0.2238], ["H", 0.3333, 1.0, 0.2445], ["H", 0.1667, 0.1667, 0.2445], ["H", 0.3333, 0.5, 0.2445], ["H", 0.5, 0.8333, 0.2445], ["H", 0.6667, 0.6667, 0.2445], ["H", 0.6667, 0.1667, 0.2445], ["H", 0.8333, 0.5, 0.2445], ["H", 0.0, 0.8333, 0.2445], ["H", 1.0, 0.3333, 0.2445], ["Si", 0.5418, 0.4293, 0.9461], ["Si", 0.2237, 0.0058, 0.7988], ["O", 0.3324, 0.9684, 0.8142], ["O", 0.2949, 0.0275, 0.6602], ["O", 0.7513, 0.5756, 0.8161], ["O", 0.1785, 0.3507, 0.6099], ["O", 0.7135, 0.1558, 0.7504], ["O", 0.7396, 0.4966, 0.7139], ["O", 0.3491, 0.9538, 0.9135], ["O", 0.584, 0.0612, 0.7936], ["Ta", 0.7611, 0.1792, 0.8494], ["Ta", 0.428, 0.1384, 0.9357], ["O", 0.561, 0.0686, 0.8467], ["Ta", 0.1736, 0.1913, 0.9431], ["O", 0.1268, 0.453, 0.7341], ["O", 0.3582, 0.709, 0.7199], ["Ta", 0.6556, 0.846, 0.8131], ["O", 0.3712, 0.6969, 0.9665], ["O", 0.8752, 0.3613, 0.6487], ["O", 0.238, 0.0841, 0.9162], ["O", 0.5978, 0.3035, 0.7976], ["Si", 0.5217, 0.7553, 0.7152], ["O", 0.6976, 0.749, 0.8397], ["O", 0.9494, 0.7847, 0.846], ["O", 0.1772, 0.7095, 0.7511], ["O", 0.6907, 0.2999, 0.6069], ["O", 0.3788, 0.5161, 0.647], ["Ta", 0.7205, 0.3187, 0.7258], ["O", 0.7454, 0.3179, 0.8686], ["O", 0.892, 0.6702, 0.9619], ["O", 0.2022, 0.671, 0.9216], ["Si", 0.5154, 0.597, 0.6647], ["O", 0.1438, 0.8571, 0.6022], ["O", 0.5263, 0.7207, 0.6836], ["O", 0.9631, 0.2036, 0.7632], ["O", 0.1328, 0.0213, 0.823], ["O", 0.8184, 0.6765, 0.6054], ["Si", 0.1977, 0.9337, 0.9023], ["O", 0.015, 0.7897, 0.7295], ["O", 0.4815, 0.8329, 0.8197], ["O", 0.1928, 0.9428, 0.8697], ["Ta", 0.2977, 0.9604, 0.6241], ["O", 0.182, 0.7576, 0.6447], ["O", 0.4475, 0.9586, 0.6069], ["O", 0.0598, 0.8062, 0.9143], ["O", 0.8871, 0.1771, 0.8753], ["Ta", 0.722, 0.4325, 0.8958], ["O", 0.5735, 0.243, 0.9109], ["O", 0.0013, 0.0362, 0.6078], ["Si", 0.2604, 0.5066, 0.6268], ["O", 0.2986, 0.1423, 0.7796], ["O", 0.8701, 0.1998, 0.6082], ["O", 0.4649, 0.0173, 0.9608], ["Ta", 0.8221, 0.2205, 0.6797], ["O", 0.8811, 0.3852, 0.7011], ["O", 0.5434, 0.8796, 0.927], ["O", 0.5709, 0.6516, 0.791], ["O", 0.5849, 0.3188, 0.9617], ["Ta", 0.0176, 0.6466, 0.94], ["Si", 0.4815, 0.9831, 0.819], ["Si", 0.0642, 0.2831, 0.7369], ["O", 0.8898, 0.5059, 0.9133], ["O", 0.0182, 0.5117, 0.963], ["Si", 0.1489, 0.8398, 0.7493], ["O", 0.5476, 0.493, 0.6824], ["O", 0.6593, 0.1609, 0.701], ["O", 0.0224, 0.0482, 0.9619], ["Si", 0.768, 0.244, 0.626], ["O", 0.8213, 0.774, 0.6971], ["O", 0.7404, 0.5667, 0.8697], ["Ta", 0.5634, 0.4564, 0.8025], ["O", 0.7402, 0.9297, 0.7787], ["O", 0.7572, 0.0125, 0.8317], ["O", 0.3098, 0.6295, 0.6057], ["O", 0.6442, 0.5076, 0.9211], ["O", 0.3207, 0.1937, 0.7012], ["O", 0.3284, 0.1281, 0.6074], ["Ta", 0.7254, 0.253, 0.7857], ["Si", 0.6763, 0.673, 0.6142], ["O", 0.121, 0.8714, 0.7802], ["Ta", 0.7502, 0.5951, 0.6835], ["Si", 0.9565, 0.0966, 0.8906], ["Ta", 0.8031, 0.0353, 0.7462], ["O", 0.6668, 0.668, 0.648], ["O", 0.0772, 0.2009, 0.9114], ["Si", 0.4715, 0.5813, 0.7639], ["O", 0.1903, 0.8071, 0.9624], ["O", 0.9997, 0.5435, 0.6052], ["Si", 0.0704, 0.9441, 0.8515], ["O", 0.2668, 0.9922, 0.7371], ["O", 0.7106, 0.8287, 0.965], ["O", 0.8862, 0.5961, 0.6614], ["O", 0.0735, 0.9819, 0.6906], ["O", 0.4559, 0.4094, 0.8304], ["O", 0.1785, 0.1808, 0.6544], ["O", 0.3327, 0.5946, 0.767], ["Ta", 0.3339, 0.191, 0.7405], ["O", 0.1954, 0.3374, 0.9643], ["O", 0.294, 0.1267, 0.9658], ["O", 0.9206, 0.1382, 0.6601], ["Ta", 0.0415, 0.1774, 0.6311], ["Ta", 0.7246, 0.956, 0.9402], ["O", 0.1943, 0.2535, 0.7383], ["Si", 0.2425, 0.6131, 0.7426], ["Ta", 0.3487, 0.8047, 0.9411], ["O", 0.4524, 0.426, 0.7673], ["Ta", 0.0333, 0.5824, 0.6411], ["O", 0.8349, 0.9749, 0.9094], ["O", 0.6442, 0.9118, 0.723], ["O", 0.6831, 0.1312, 0.6496], ["O", 0.1389, 0.4883, 0.6478], ["O", 0.5293, 0.2626, 0.7376], ["O", 0.6702, 0.8101, 0.6051], ["Si", 0.2215, 0.0979, 0.677], ["O", 0.8377, 0.2827, 0.8171], ["O", 0.5278, 0.5304, 0.9666], ["O", 0.0104, 0.0279, 0.8685], ["O", 0.5477, 0.652, 0.7355], ["Si", 0.964, 0.8834, 0.7131], ["O", 0.5392, 0.529, 0.6045], ["O", 0.9178, 0.9605, 0.735], ["O", 0.9353, 0.1916, 0.714], ["Si", 0.7867, 0.6681, 0.8434], ["O", 0.7796, 0.1131, 0.9615], ["O", 0.8111, 0.4025, 0.7604], ["O", 0.3935, 0.3121, 0.9325]]}, "definitions": "The barrier for holes is the channel's valence edge less the insulator's, and that for electrons is the insulator's conduction edge less the channel's. By our own rule, the glass's valence edge passes over one filled level for every 20 anions, which in oxides usually puts it 0.2 to 0.7 eV under the highest, and with nitrogen can put it further. Its conduction edge passes over up to as many empty levels that are spread over fewer than ten atoms.", "run_times": ["r²SCAN and HSE06 on the channel's crystal (4 atoms): 11 s on 16 vCPUs (Intel Xeon).", "melt, quench and vibrations of the glass with PET-MAD, 6 runs (104 atoms): 1,718 to 2,191 s each on 4 vCPUs (AMD EPYC).", "r²SCAN relaxation of the glass in the DFT code, 6 runs (104 atoms): 182 to 539 s each on 16 vCPUs (AMD EPYC, Intel Xeon).", "levels of the glass in the DFT code, once with HSE06 and twice with dielectric-dependent PBE0, 6 runs (104 atoms): 229 to 577 s each on 16 vCPUs (AMD EPYC, Intel Xeon).", "melt and quench of the insulator on the channel with PET-MAD, 10 runs (294 atoms): 767 to 2,152 s each on 16 vCPUs (AMD EPYC, Intel Xeon).", "r²SCAN relaxation of the stack in the DFT code, 10 runs (384 atoms): 377 to 738 s each on 16 vCPUs (AMD EPYC, Intel Xeon)."]}